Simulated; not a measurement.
{"formula": "Ho4GaSbS9", "space_group": "Aea2", "property": "electric field gradients and quadrupole couplings", "method": {"name": "r²SCAN", "program": "our DFT code", "known_error": "In our tests on 74 crystals, 83 quadrupole couplings of various elements lay typically 10% from the measured ones, and within 25% four times in five, though small ones can be far off."}, "notes": ["The gradients are for atoms at rest. Vzz is the tensor's principal value of largest size. A coupling is the size of eQVzz/h, for the isotope's tabulated quadrupole moment Q (Stone, IAEA, INDC(NDS)-0833, 2021). A site's number counts its element's sites in the structure's order.", "Spin–orbit coupling is left out, which can move the gradients at and beside Sb. In our tests it moved some heavy elements' by next to nothing, and Bi's in Bi₂Se₃ by over half.", "Any hyperfine field from the 4f moments of Ho is left out.", "The remaining notes are on the crystal's structure and ground state.", "Ho is calculated as trivalent, with its 4f electrons held in the core, so their moment and levels are left out. Its PAW file is pslibrary's, regenerated with an added f projector that was set by agreement with VASP.", "The gap in r²SCAN is usually too narrow, but the 4f levels that are left out, above all Pr's and Tb's, can really lie inside a wide gap, and make the real one narrower still.", "The ground state's values with spin–orbit coupling are our DFT code's without it, plus the changes that VASP finds in r²SCAN, since our DFT code can't add it with our PAW files that hold 4f electrons in the core."], "caution": "Some of these results are doubtful; see the notes after them.", "structure": {"cell": {"a": 13.445, "b": 13.798, "c": 14.046}, "sites": [["Ho", "8b", 0.0994, 0.1713, 0], ["Ho", "8b", 0.1039, 0.109, 0.4541], ["Ho", "8b", 0.1873, 0.1656, 0.7192], ["Ho", "8b", 0.189, 0.3899, 0.4923], ["Ga", "8b", 0.0899, 0.3944, 0.2271], ["Sb", "8b", 0.1144, 0.4203, 0.7632], ["S", "4a", 0, 0, 0.0086], ["S", "4a", 0, 0, 0.6333], ["S", "8b", 0.0153, 0.1926, 0.8196], ["S", "8b", 0.0696, 0.2541, 0.5748], ["S", "8b", 0.0822, 0.095, 0.2577], ["S", "8b", 0.0994, 0.4093, 0.9369], ["S", "8b", 0.1887, 0.2998, 0.1321], ["S", "8b", 0.1964, 0.4866, 0.3165], ["S", "8b", 0.244, 0.2318, 0.3877], ["S", "8b", 0.2461, 0.0577, 0.0715]], "relaxed_in": "r²SCAN", "starting_structure": "a measured one from the Crystallography Open Database"}, "values": {"sites": {"Ho1": {"Vzz_1e21_V_per_m2": null}, "Ho2": {"Vzz_1e21_V_per_m2": null}, "Ho3": {"Vzz_1e21_V_per_m2": null}, "Ho4": {"Vzz_1e21_V_per_m2": null}, "Ga": {"Vzz_1e21_V_per_m2": -1.93, "asymmetry": 0.49, "isotope": "69Ga", "quadrupole_coupling_size_MHz": 7.96, "highest_NQR_line_MHz": 4.14}, "Sb": {"Vzz_1e21_V_per_m2": -25.4, "asymmetry": 0.65, "Vzz_axis": "at 41° to its shortest bond (to S)", "isotope": "121Sb", "quadrupole_coupling_size_MHz": 334, "highest_NQR_line_MHz": 93.7}, "S1": {"Vzz_1e21_V_per_m2": 3.95, "asymmetry": 0.99, "isotope": "33S", "quadrupole_coupling_size_MHz": 6.63, "highest_NQR_line_MHz": 3.81}, "S2": {"Vzz_1e21_V_per_m2": -8.03, "asymmetry": 0.95, "isotope": "33S", "quadrupole_coupling_size_MHz": 13.5, "highest_NQR_line_MHz": 7.69}, "S3": {"Vzz_1e21_V_per_m2": 8.98, "asymmetry": 0.39, "isotope": "33S", "quadrupole_coupling_size_MHz": 15.1, "highest_NQR_line_MHz": 7.73}, "S4": {"Vzz_1e21_V_per_m2": 2.28, "asymmetry": 0.85, "isotope": "33S", "quadrupole_coupling_size_MHz": 3.83, "highest_NQR_line_MHz": 2.13}, "S5": {"Vzz_1e21_V_per_m2": -11.0, "asymmetry": 0.93, "isotope": "33S", "quadrupole_coupling_size_MHz": 18.4, "highest_NQR_line_MHz": 10.4}, "S6": {"Vzz_1e21_V_per_m2": 12.0, "asymmetry": 0.14, "isotope": "33S", "quadrupole_coupling_size_MHz": 20.1, "highest_NQR_line_MHz": 10.1}, "S7": {"Vzz_1e21_V_per_m2": 8.56, "asymmetry": 0.07, "isotope": "33S", "quadrupole_coupling_size_MHz": 14.4, "highest_NQR_line_MHz": 7.19}, "S8": {"Vzz_1e21_V_per_m2": 5.63, "asymmetry": 0.65, "isotope": "33S", "quadrupole_coupling_size_MHz": 9.45, "highest_NQR_line_MHz": 5.05}, "S9": {"Vzz_1e21_V_per_m2": -1.53, "asymmetry": 0.62, "isotope": "33S", "quadrupole_coupling_size_MHz": 2.58, "highest_NQR_line_MHz": 1.37}, "S10": {"Vzz_1e21_V_per_m2": 1.29, "asymmetry": 0.93, "isotope": "33S", "quadrupole_coupling_size_MHz": 2.16, "highest_NQR_line_MHz": 1.23}}}, "ground_state": {"method": "r²SCAN", "program": "our DFT code", "energy_above_hull_meV_per_atom": 0, "magnetic_order_without_4f_moments": "none"}, "notes_on_the_results": {"notes": ["In 10²¹ V/m², Vzz comes out as −13.0 (asymmetry 0.18) at Ho1, −13.3 (asymmetry 0.12) at Ho2, −15.5 (asymmetry 0.13) at Ho3 and −13.3 (asymmetry 0.51) at Ho4. That isn't given as a value, since the 4f electrons are frozen as a round shell, which leaves out their own gradient.", "By Löwdin's projections, Sb's p orbital along the axis of Vzz holds 0.96 electrons, and the two across it 0.73 each on average. These counts move charge from anions to cations, so they compare only between sites with like neighbours, and to about 0.03 electron. In our tests such counts followed large changes of a gradient, but not always those of about 10%.", "Where the asymmetry is near 1, Vzz's sign and axis say little."]}, "run_times": {"this_property": ["Our DFT code, r²SCAN single point with electric field gradients (60 atoms, 32 k-points): 64 s on 16 vCPUs (AMD EPYC).", "Our DFT code, r²SCAN single point (60 atoms, 32 k-points): 78 s on 16 vCPUs (AMD EPYC).", "Together these used 38 vCPU-minutes."]}}